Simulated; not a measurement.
{"formula": "Ba3SnP3", "space_group": "P2_1/c", "property": "effective masses", "method": {"name": "r²SCAN+rVV10 without spin–orbit coupling or phonons, as the bare bands' conductivity masses, averaged over each edge's carriers at 300 K", "program": "The DFT code and BoltzTraP2 26.3.1", "known_error": "In our tests against HSE06 with spin–orbit coupling, r²SCAN's mean masses were 8% off for the electrons of 12 semiconductors and 13% off for the holes of nine, which were mostly too light."}, "notes": ["A carrier's mass is the harmonic mean over directions.", "The distance to the next band is the least at one k-point, among the states within 0.1 eV of the edge.", "Coordinates of k are in the reciprocal axes of the conventional cell."], "caution": "The crystal's structure or ground state is in some doubt; see the notes after the results.", "values": {"electron_mass_mₑ": 0.9, "electron_masses_by_direction_mₑ": {"at 9° from the normal to the bc plane": 0.54, "at 9° from c": 1.3, "along b": 1.4}, "electron_density_of_states_mass_mₑ": 1.4, "effective_density_of_conduction_states_at_300_K_per_cm3": 4e+19, "conduction_bottom_at": "near k = (0.04, 0, −0.18)", "distance_to_the_next_conduction_band_eV": 0.15, "hole_mass_mₑ": 0.57, "hole_masses_by_direction_mₑ": {"at 2° from the normal to the bc plane": 0.32, "along b": 0.61, "at 2° from c": 2.3}, "hole_density_of_states_mass_mₑ": 1.1, "effective_density_of_valence_states_at_300_K_per_cm3": 2.8e+19, "valence_top_at": "near k = (0.09, 0, −0.29)", "distance_to_the_next_valence_band_eV": 0.34}, "structure": {"cell": {"a": 8.819, "b": 12.697, "c": 8.625, "beta": 114.23}, "sites": [["Ba", "4e", 0.0001, 0.1648, 0.0088], ["Ba", "4e", 0.2321, 0.5696, 0.2016], ["Ba", "4e", 0.4396, 0.2053, 0.821], ["Sn", "4e", 0.3354, 0.5062, 0.8616], ["P", "4e", 0.1664, 0.1322, 0.433], ["P", "4e", 0.2574, 0.6972, 0.8749], ["P", "4e", 0.3407, 0.0314, 0.0806]], "relaxed_in": "r²SCAN+rVV10", "starting_structure": "a calculated one from the Materials Project"}, "ground_state": {"method": "r²SCAN+rVV10", "program": "dft", "energy_above_hull_meV_per_atom": 0, "magnetic_order": "none"}, "notes_on_the_results": {"notes": ["The remaining notes are on the crystal's structure and ground state.", "At its size, the gap in r²SCAN+rVV10 is typically 20 to 40% too narrow, by our tests, and can be under half the real one."]}, "run_times": {"this_property": ["r²SCAN+rVV10 single point with band energies, 7 runs (28 atoms, 12 k-points): from 11 s (bands at 2 k-points) to 1.9 min (bands at 320 k-points) on 16 vCPUs (AMD EPYC), summing to 8.4 min.", "BoltzTraP2, band interpolation and Boltzmann transport (28 atoms, 7 bands, 656 irreducible k-points): 11 s on 4 vCPUs (AMD EPYC).", "Together these used 2.3 vCPU-hours."]}}